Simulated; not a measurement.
{"formula": "CaF2", "space_group": "Fm-3m", "property": "the elastic constants, and the bulk, shear and Young's moduli", "method": {"name": "small strains, starting from the crystal as relaxed in optB86b-vdW", "program": "VASP 6.6.1", "run_in": "optB86b-vdW", "as_run": ["VASP strained the relaxed crystal, in optB86b-vdW."], "in_general": "The cell is strained slightly along each independent direction, its atoms are relaxed, and the elastic constants are read from the stresses, in the ground state's own method and magnetic order. The moduli are Hill's means for a dense polycrystal at 0 K. They say how a perfect crystal gives at first, and nothing of when it yields or breaks. Our DFT code, VASP or ABINIT gives the forces and stresses, and our own scripts fit the constants to them. Outside our DFT code they also relax the atoms, and they correct VASP's stress for its cutoff."}, "notes": ["VASP strained the relaxed crystal, in optB86b-vdW."], "values": {"bulk_modulus_in_GPa": 85, "shear_modulus_in_GPa": 41, "Young's_modulus_in_GPa": 107}, "structure": {"cell": {"a": 5.45}, "sites": [["Ca", "4a", 0, 0, 0], ["F", "8c", 0.25, 0.25, 0.25]], "relaxed_in": "optB86b-vdW", "starting_structure": "a measured one from the Crystallography Open Database"}, "notes_on_the_results": {"notes": ["Elastic constants in GPa (atoms relaxed under strains of about 1%): C₁₁ = 164, C₁₂ = 44.9, C₄₄ = 32.2.", "A polycrystal, by Hill's mean: bulk modulus 84.8 GPa, shear modulus 41.4 GPa, Young's modulus 107 GPa, Poisson's ratio 0.29."]}, "run_times": {"this_calculation": ["The learned potential PET-OMat, finite-difference Hessian to precondition DFT's relaxation, 2 runs (3 atoms): 10 s each on 4 vCPUs (AMD EPYC).", "VASP, optB86b-vdW relaxation in a fixed cell for the elastic constants, 2 runs (3 atoms, 432 k-points, 2 steps): 27 to 46 s each on 16 vCPUs (AMD EPYC).", "Together these used 21 vCPU-minutes."]}}